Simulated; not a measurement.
{"formula": "Ca2RhPt3Ga4", "space_group": "P-4m2", "property": "Bader charges", "method": {"name": "r²SCAN, with Bader's analysis of the density", "program": "our DFT code", "known_error": "In our tests on over 100 crystals, our DFT code's and VASP's mean charges of an element differed by 0.01 e in the median, and by about 0.3 e at most, in perchlorates, where our DFT code's match a calculation with all the electrons."}, "notes": ["Sites are numbered by element in the order of the structure's list, and are given only where an element's atoms differ by 0.05 e or more.", "A Bader charge is not an oxidation state: in a salt it's usually smaller, and in an alloy it also counts how the atoms share the space.", "Our own script averages the atoms' charges, and gives any maximum of the density on a bond between two like atoms of a non-metal or metalloid to those atoms.", "Electrons between the atoms, as in an electride, count as an atom's unless the density has a maximum there.", "The values leave out spin–orbit coupling."], "structure": {"cell": {"a": 4.227, "c": 10.364}, "sites": [["Ca", "2g", 0, 0.5, 0.2431], ["Rh", "1a", 0, 0, 0], ["Pt", "1b", 0.5, 0.5, 0], ["Pt", "2g", 0, 0.5, 0.6347], ["Ga", "1c", 0.5, 0.5, 0.5], ["Ga", "1d", 0, 0, 0.5], ["Ga", "2g", 0, 0.5, 0.8739]], "relaxed_in": "r²SCAN", "starting_structure": "a calculated one from the Alexandria database"}, "values": {"mean_charges_e": {"Ca": 1.47, "Rh": -0.67, "Pt": -1.38, "Ga": 0.47}, "charges_of_unlike_sites_e": {"Pt1": -1.11, "Pt2": -1.52, "Ga1": 0.54, "Ga2": 0.54, "Ga3": 0.41}, "mean_basin_volumes_Å3": {"Ca": 13.6, "Rh": 20.6, "Pt": 26.4, "Ga": 14.6}}, "ground_state": {"method": "r²SCAN", "program": "our DFT code", "energy_above_hull_meV_per_atom": 0, "magnetic_order": "none"}, "run_times": {"this_property": ["Our DFT code, r²SCAN single point with Bader charges (10 atoms, 486 k-points): 39 s on 4 vCPUs (AMD EPYC)."]}}